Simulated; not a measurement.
{"formula": "LaAg3F12", "space_group": "R-3c", "property": "Bader charges", "method": {"name": "r²SCAN, with Bader's analysis of the density", "program": "our DFT code", "known_error": "In our tests on over 100 crystals, our DFT code's and VASP's mean charges of an element differed by 0.01 e in the median, and by about 0.3 e at most, in perchlorates, where our DFT code's match a calculation with all the electrons."}, "notes": ["A Bader charge is not an oxidation state: in a salt it's usually smaller, and in an alloy it also counts how the atoms share the space.", "Our own script averages the atoms' charges, and gives any maximum of the density on a bond between two like atoms of a non-metal or metalloid to those atoms.", "The remaining notes are on the crystal's structure and ground state.", "In our tests on oxides and fluorides of Cu or Ag that is beyond divalent, the gap in r²SCAN was typically 45 to 65% narrower than HSE06's, which may itself be too wide."], "structure": {"cell": {"a": 10.047, "c": 14.808}, "sites": [["Ag", "18e", 0.3595, 0, 0.25], ["La", "6a", 0, 0, 0.25], ["F", "36f", 0.0446, 0.5191, 0.4211], ["F", "36f", 0.08, 0.1758, 0.5954]], "relaxed_in": "r²SCAN", "starting_structure": "a calculated one from the Alexandria database"}, "values": {"mean_charges_e": {"Ag": 1.53, "La": 2.44, "F": -0.59}, "mean_basin_volumes_Å3": {"Ag": 14.6, "La": 17.5, "F": 12.9}}, "ground_state": {"method": "r²SCAN", "program": "our DFT code", "energy_above_hull_meV_per_atom": 39, "magnetic_order": "none"}, "notes_on_the_results": {"notes": ["The remaining notes are on the crystal's structure and ground state.", "The crystal's relaxation began in space group R3c with 32 atoms in the primitive cell, and ended within 0.03 Å of the higher symmetry of space group R-3c."]}, "run_times": {"this_property": ["Our DFT code, r²SCAN single point with Bader charges (32 atoms, 108 k-points): 27 s on 16 vCPUs (Intel Xeon)."]}}